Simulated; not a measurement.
{"property": "binding of a point defect to a dislocation", "host": "GaSb", "host_structure": "zinc-blende", "dislocation": "90° Shockley partial", "burgers_vector": "1/6⟨112⟩, 2.50 Å long", "line": "⟨110⟩", "glide_plane": "{111}", "core": "Ga core", "form": "glide set, with the double-period reconstruction", "defect": "Si in place of Ga", "series": ["Substitutes for Ga, and its vacancy, at the 90° Shockley partial (Ga core; double period) in GaSb, by defect", "Si in place of Ga at the dislocations of GaSb, by dislocation"], "definition": "The defect's energy in the perfect crystal less that at its best place found at the core, each over the same cell without it, so that a positive value means attraction. The defect is defined by the atoms added and removed, and may take any shape. The main value has the Fermi level at the middle of each method's own gap, and on each side the charge that HSE06 makes stable there, among those found. The cores' own bands keep their filling.", "cell": "A periodic cell of 576 atoms, 17.3 Å long along the line, has two straight dislocations of opposite sign, joined by a ribbon of intrinsic stacking fault. Each lies 21 Å from the nearest other, and the cell was strained to cancel its mean stress, except along the line. The two cores are chemically unlike, and can carry opposite charges, which shifts each one's electrostatic potential. One dislocation takes the defect.", "method": "Plane-wave PAW DFT in our DFT code, at 0 K, with no vibrations or spin–orbit coupling. Every run has a cutoff of 330 eV (the middle of its fade, and below the program's default for many elements), with our DFT code's larger frozen core for Sb, and Gaussian smearing of 0.01 eV. r²SCAN relaxed the structures, at its own lattice. The values in HSE06 and a dielectric-dependent r²SCAN hybrid (6.4% exact exchange, which is 1/ε∞ in r²SCAN) are single points on those. Each supercell's energy follows our DFT code's search for lower electronic states, magnetic ones included. The reference is a perfect supercell of 576 atoms with the same length along the line. Forces are under 0.02 eV/Å, at the k-point (¼, ¼, ¼). Charged cells have Kumagai and Oba's correction, with r²SCAN's static permittivity (a mean of 16.8), and the two cells are aligned by the potential at the atoms farthest from the cores. A charge counts only where our own test finds its carriers bound to the defect, and not spread through the cell or along a core. A carrier that only a hybrid's own relaxation would trap is missed.", "search": "At the core the learned potential PET-MAD made 64 relaxations, from unlike sites and from random leaps. At each charge of the main search another learned potential relaxed 44 starts. DFT relaxed 13 structures: the lowest of those and some sites picked for their strain or bonding, and at other charges its own lowest and some with a bond opened. The perfect crystal was searched likewise, with 5 in DFT.", "known_errors": "This kind of calculation missed its small check against measurements. In Si, r²SCAN binds neutral O 44% and neutral B 90% more strongly than measured, and neutral Au 53% more weakly, though measurements average over sites. A weaker check of sites, mostly against images of nitride alloys, passed with 9 of 10: in eight cases in GaN, AlN and diamond (four from one experiment) r²SCAN puts the solute on the observed side of the core, as its size alone would, and in GaN it picks the dislocation that gathers more Al, but not the one that gathers more Mg. Binding energies in other hosts, and the charge levels, are unchecked. In 15 repeats, a cell with 1.8 times the atoms changed r²SCAN's binding by 0.025 eV (3%) on average, and by up to 0.08 eV (20%) for a charged dopant in GaAs. In 5, a longer line changed it by 0.016 eV (1%) on average. In 29 random cases, two searches from different seeds, one twice as wide and neither with exchanges of atoms, gave main values within 0.05 eV in 25. For a vacancy and an interstitial in SiC they differed by 0.6 and 0.7 eV (19 and 66%). In 6 cases the energy at some charge differed by over 0.1 eV, so the other charges and the levels are less sure. On 67 bindings in 14 semiconductors, r²SCAN in VASP differed by 0.024 eV (2%) on average, and at most by 0.18 eV (43%), for Cu in InP. That leaves out five in which VASP ended in another spin state, and those in which it gave no value. In 58 tests of r²SCAN, PBEsol and RPBE on small cells, these settings gave forces within 0.5% of those at 600 eV with the default cores.", "doubts": ["A charged defect's binding here includes the electrostatic potential of a charged line, which depends on the distance to the other core, and in a real crystal on its screening.", "Some of these results are doubtful; see the notes after them."], "charge": {"at_the_core": 1, "in_the_perfect_crystal": 1}, "binding_energy_eV": {"r²SCAN": 0.55, "HSE06": 0.58, "dielectric-dependent r²SCAN hybrid": 0.57}, "agreement": "All find attraction. They span 0.03 eV, or 5% of their mean size.", "by_charge": {"+1": {"r²SCAN at the core": "1 Ga + 3 Sb at 2.50–2.66 Å, 0.0 μB", "r²SCAN in the perfect crystal": "4 Sb at 2.63 Å, 0.0 μB", "binding_eV": {"r²SCAN": 0.55, "HSE06": 0.58}}, "0": {"r²SCAN at the core": "probably leaves carriers on the other dislocation", "r²SCAN in the perfect crystal": "leaves electrons in a band"}, "−1": {"r²SCAN at the core": "changes the other dislocation's bonds, probably by passing carriers to it", "r²SCAN in the perfect crystal": "3 Sb + 3 Ga at 2.62–3.19 Å, 0.0 μB, and metastable, as freeing carriers to a band gains 1.23 eV"}}, "charge_levels": {"about": "Transitions between the charges that count, in eV above the perfect crystal's valence edge, so with no shallow, hydrogen-like ones. HSE06 has only the charges that r²SCAN makes stable in or near its gap, at the core or in the crystal. The core's are given only within the window in which the clean core stays neutral, as judged by the clean array's bands and by opening a bond to trap two carriers.", "r²SCAN": {"crystal's_gap": 0.42, "in_the_perfect_crystal": "none found", "window": [0.07, 0.37], "at_the_core": "none found", "binding_eV_with_the_Fermi_level_at_the_window's_ends": [0.55, 0.55]}, "HSE06": {"crystal's_gap": 0.78, "in_the_perfect_crystal": "none found", "window": [0.1, 0.68], "at_the_core": "none found", "binding_eV_with_the_Fermi_level_at_the_window's_ends": [0.58, 0.58]}}, "by_place": {"about": "r²SCAN's binding at each unlike place that it relaxed, with the charge +1 there and in the perfect crystal.", "columns": ["x from the core's middle (Å)", "y", "the clean site's volume (% over the crystal's)", "nearest atoms", "binding (eV)"], "rows": [[-0.8, 0.4, -4.4, "1 Ga + 3 Sb at 2.50–2.66 Å", 0.55], [-3.2, 0.4, -1.6, "1 Ga + 3 Sb at 2.52–2.69 Å", 0.55], [3.1, 0.4, -0.6, "1 Ga + 3 Sb at 2.53–2.69 Å", 0.54], [2.4, 3.8, -5.5, "4 Sb at 2.58–2.61 Å", 0.48], [-0.2, -3.3, 6.4, "4 Sb at 2.64–2.71 Å", 0.05], [10.1, -10.5, 0.1, "4 Sb at 2.62–2.63 Å", 0.0, "between the dislocations"]]}, "structures_in_r²SCAN": {"about": "Of the main states. Atoms are given in Å from the guest, with z along the line, and at the core y normal to {111}. The crystal's nearest neighbours are 2.66 Å apart. A Löwdin charge depends on its basis, and suits only a comparison of the two places.", "clean_core": {"period_ang": 8.67, "in_8.67_ang_of_line": {"rings_of_3_4_5_or_7_atoms": {"5": 4, "7": 8}, "atoms_without_their_four_usual_neighbours": {"Ga bonded to 1 Ga and 3 Sb": 4}}, "shortest_and_longest_bonds_ang": {"Ga–Sb": [2.61, 2.79], "Ga–Ga": [2.49, 2.5]}, "least_and_greatest_bond_angle_deg": [91, 135]}, "at_the_core": {"ang_from_the_core's_middle": 0.9, "side": "level with its middle", "clean_site's_Voronoi_volume_percent_over_the_crystal's": -4.4, "clean_site's_neighbours": {"Ga": 1, "Sb": 3}, "electron's_potential_energy_at_the_clean_site_over_the_far_atoms'_eV": 0.55, "nearest_atoms": "1 Ga + 3 Sb at 2.50–2.66 Å", "ang_off_its_site": 0.07, "host_atoms_that_moved_over_0.3_bonds": 0, "Lowdin_charge_e": 0.02, "moment_added_to_the_cell_muB": 0.0, "charge_correction_eV": 0.04, "atoms": ["Si 0.00 0.00 0.00", "Ga -2.29 0.00 -1.01", "Sb 1.54 -1.05 -1.82", "Sb 0.71 2.45 0.60", "Sb -0.04 -1.09 2.43", "Ga -0.43 3.43 -1.56", "Ga -2.53 -0.24 3.00", "Sb -3.75 -1.14 0.87", "Ga 0.95 -3.68 -1.50", "Sb -2.88 2.55 -1.41", "Ga 4.06 -0.25 -1.33", "Ga -0.42 3.38 2.83", "Ga 1.59 -0.02 4.25", "Sb 0.79 2.49 -3.74", "Ga 1.55 0.00 -4.40", "Ga 3.24 3.29 0.72", "Ga 0.63 -3.72 2.77", "Sb -2.85 2.43 2.92"]}, "in_the_perfect_crystal": {"nearest_atoms": "4 Sb at 2.63 Å", "ang_off_its_site": 0.0, "host_atoms_that_moved_over_0.3_bonds": 0, "Lowdin_charge_e": 0.02, "moment_added_to_the_cell_muB": 0.0, "charge_correction_eV": 0.04, "atoms": ["Si 0.00 0.00 0.00", "Sb 0.00 2.63 0.00", "Sb -2.48 -0.88 0.00", "Sb 1.24 -0.88 2.15", "Sb 1.24 -0.88 -2.15", "Ga 1.24 -3.56 2.15", "Ga 1.24 -3.56 -2.15", "Ga 3.77 0.02 -2.15", "Ga 3.77 0.02 2.15", "Ga -1.27 3.53 -2.19", "Ga -1.27 3.53 2.19", "Ga -3.75 0.02 -2.19", "Ga -3.75 0.02 2.19", "Ga 2.53 3.53 0.00", "Ga -2.48 -3.56 0.00", "Ga -0.03 0.02 -4.34", "Ga -0.03 0.02 4.34"]}}, "notes_on_the_results": {"doubts": ["Our DFT code warned of gap_may_close in HSE06 and the dielectric-dependent r²SCAN hybrid."]}, "run_times": ["r²SCAN relaxation of the host alone in the dipole's cell, with a search for lower electronic states, in our DFT code (576 atoms): 64 s on one H100.", "a search of a defect's sites and shapes, with the learned potential PET-MAD, 2 runs (576 atoms): 175 to 212 s each on 16 vCPUs (AMD EPYC).", "r²SCAN relaxation of the defect in the dipole's cell, with a search for lower electronic states, in our DFT code, 13 runs (576 atoms): 61 to 246 s each on one H100.", "relaxations with a learned potential, and not DFT, 6 runs (576 atoms): 2 to 9 s each on one shared H100.", "HSE06 single point of the defect in the dipole's cell, with a search for lower electronic states, in our DFT code, 3 runs (576 atoms): 143 to 162 s each on one H100.", "HSE06 single point of the host alone in the dipole's cell, with a search for lower electronic states, in our DFT code (576 atoms): 132 s on one H100.", "r²SCAN relaxation of carriers that the clean core traps, in the dipole's cell, with a search for lower electronic states, in our DFT code, 2 runs (576 atoms): 65 to 146 s each on one H100.", "HSE06 single point of carriers that the clean core traps, in the dipole's cell, with a search for lower electronic states, in our DFT code (576 atoms): 147 s on one H100.", "dielectric-dependent r²SCAN hybrid single point of the defect in the dipole's cell, with a search for lower electronic states, in our DFT code (576 atoms): 177 s on one H100.", "dielectric-dependent r²SCAN hybrid single point of the host alone in the dipole's cell, with a search for lower electronic states, in our DFT code (576 atoms): 180 s on one H100.", "r²SCAN relaxation of the host alone in the perfect supercell, with a search for lower electronic states, in our DFT code (576 atoms): 57 s on one H100.", "r²SCAN relaxation of the defect in the perfect supercell, with a search for lower electronic states, in our DFT code, 5 runs (576 atoms): 60 to 206 s each on one H100.", "HSE06 single point of the defect in the perfect supercell, with a search for lower electronic states, in our DFT code (576 atoms): 142 s on one H100.", "HSE06 single point of the host alone in the perfect supercell, with a search for lower electronic states, in our DFT code (576 atoms): 136 s on one H100.", "dielectric-dependent r²SCAN hybrid single point of the defect in the perfect supercell, with a search for lower electronic states, in our DFT code (576 atoms): 177 s on one H100.", "dielectric-dependent r²SCAN hybrid single point of the host alone in the perfect supercell, with a search for lower electronic states, in our DFT code (576 atoms): 161 s on one H100."]}